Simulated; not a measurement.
{"formula": "Pb2PtO6", "space_group": "Pnnm", "property": "relaxed structure and formation energy", "method": {"name": "r²SCAN", "program": "dft", "known_error": "On oxides and halides in our tests, it missed measured formation enthalpies by 0.07 eV per atom and volumes by 1% on average. Its competing phases and elements may have used any of our builds. Put on one zero, their energies agreed within 0.13 meV per atom in nine of ten, but about one magnetic run in fifty ended in another state."}, "notes": ["A learned potential took the relaxation's first steps, and DFT finished it. No distortion of lower symmetry was looked for, except any that an order of spins or orbitals brings, so the crystal may be unstable against one.", "The values with spin–orbit coupling rest on a further run, with no atom moved. All the others leave it out. In our tests on four compounds of Pb, formation energies lay 0.12 eV per atom below measured enthalpies on average without the coupling, and 0.03 below with it.", "The hull is built from a list of measured and predicted phases of these elements, in the same method. Most of those were relaxed by a learned potential and then loosely by DFT, which in a few left the potential's cell as it was.", "In our tests the cohesive energies of 22 transition metals missed by 0.4 eV per atom on average, and a compound carries its elements' errors in proportion.", "Without spin–orbit coupling, which lowers free atoms of Tl, Pb, Bi and Po, the cohesive energy is too high.", "A label such as O1 counts that element's sites, in the structure's order.", "The formation energy is relative to fcc Pb, fcc Pt and O₂ molecules.", "Our list of phases has no other structure of this formula, so none was compared."], "caution": "Some of these results are doubtful; see the notes after them.", "values": {"formation_energy_eV_per_atom": -0.874, "energy_above_hull_meV_per_atom": 18, "cohesive_energy_eV_per_atom": 4.02, "band_gap_eV": 0.24, "gap_is_direct": false, "least_direct_gap_eV": 0.44, "density_g_per_cm3": 9.39, "volume_Å3_per_atom": 13.87, "magnetic_order": "none", "formation_energy_with_spin_orbit_eV_per_atom": -0.828, "band_gap_with_spin_orbit_eV": 0.22, "least_direct_gap_with_spin_orbit_eV": 0.43, "dimensions_of_bonding": 3, "is_polar": false, "nearest_neighbours_Å": {"Pt–O": 1.98, "Pb–O": 2.15}, "neighbours": {"Pb": "6 O (2 at 2.15, 2 at 2.22 and 2 at 2.25 Å) [PbO₆ octahedron, angles 72 to 101°]", "Pt": "6 O (2 at 1.98 and 4 at 1.99 Å) [PtO₆ octahedron, angles 83 to 97°]", "O1": "1 Pt at 1.98 Å and 2 Pb at 2.25 Å", "O2": "1 Pt at 1.99 Å and 2 Pb at 2.15 and 2.22 Å"}, "shortest_distances_of_other_pairs_Å": {"Pb–Pt": 3.29, "Pb–Pb": 3.41}, "lowest_mixture_of_other_formulas": [{"formula": "Pb3Pt4O14", "space_group": "R-3m", "share_of_atoms": 0.583, "formation_energy_eV_per_atom": -0.84, "structure_is_from": "our own calculations"}, {"formula": "PbO2", "space_group": "P4_2/mnm", "share_of_atoms": 0.417, "formation_energy_eV_per_atom": -0.964, "structure_is_from": "the Materials Project"}], "energy_above_that_mixture_meV_per_atom": 18}, "structure": {"cell": {"a": 4.942, "b": 5.628, "c": 8.975}, "sites": [["Pb", "4e", 0, 0, 0.1898], ["Pt", "2c", 0, 0.5, 0], ["O", "4g", 0.1984, 0.1938, 0], ["O", "8h", 0.2189, 0.6605, 0.1568]], "relaxed_in": "r²SCAN", "before_relaxation": {"source": "a calculated one from the Alexandria database", "space_group": "Pnnm", "cell": {"a": 5.043, "b": 5.709, "c": 9.124}, "sites": [["Pb", "4e", 0, 0, 0.1901], ["Pt", "2c", 0, 0.5, 0], ["O", "4g", 0.1978, 0.196, 0], ["O", "8h", 0.2192, 0.6603, 0.155]]}}, "notes_on_the_results": {"notes": ["With a gap as narrow as this crystal's, r²SCAN can put the wrong valley lowest, as it does in Ge.", "Through its 6 O, Pb shares edges with 1 Pb and 2 Pt, and corners with 4 Pb (Pb–O–Pb 126°) and 2 Pt. Through its 6 O, Pt shares edges with 4 Pb, and corners with 4 Pb.", "The relaxed crystal is itself among the listed phases, one from Alexandria.", "No moments survive from a start with parallel spins.", "The band gap is indirect, from the zone-boundary point k = (0, 0.5, 0.5) to Γ. The least direct gap lies at a point near k = (0, 0, 0.13). Here k is in the reciprocal axes of the conventional cell.", "Spin–orbit coupling changes the gap by at most a third, and on average narrows the direct gaps by under a third of the least one, so the bands are taken not to be inverted by it.", "In r²SCAN, a gap as narrow as this crystal's is often half the real one, or less."]}, "run_times": {"relaxation_and_ground_state": ["The learned potential PET-MAD, first guess at the structure, which DFT may not use (18 atoms): 13 s on 4 vCPUs (AMD EPYC).", "r²SCAN single point, 2 runs (18 atoms): 4 s (36 k-points, spin-polarised) and 13 s (192 k-points) on 16 vCPUs.", "r²SCAN single point, 4 runs (18 atoms): from 4 s (48 k-points, light settings) to 18 s (150 k-points) on 4 vCPUs, summing to 42 s.", "r²SCAN relaxation (18 atoms, 90 k-points, 6 steps): 34 s on 4 vCPUs (Intel Xeon Platinum 8488C).", "r²SCAN single point with band energies, 3 runs (18 atoms, 100 k-points): from 24 s (bands at 8 k-points) to 33 s (bands at 24 k-points) on 4 vCPUs, summing to 82 s.", "r²SCAN+SOC single point with band energies (18 atoms, 48 k-points, bands at 15 k-points): 67 s on 4 vCPUs (Intel Xeon Platinum 8488C).", "r²SCAN+SOC single point with band energies (18 atoms, 48 k-points, with a search for the band edges over many further k-points): 17 s on 16 vCPUs (AMD EPYC).", "Together these used 25 vCPU-minutes."]}}